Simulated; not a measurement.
{"formula": "Ca2(CN2)I2", "space_group": "C2/m", "property": "band gap", "method": {"name": "HSE06, without phonons or spin–orbit coupling, but for the values that name the coupling", "program": "dft"}, "notes": ["HSE06's band edges were sought on its k-mesh, at points where the ground state's bands lie at or near their edges, and where its own levels pointed to a narrower gap. So a place that symmetry doesn't fix is usually taken from those bands, and is only rough.", "The change that spin–orbit coupling makes to the gap is from HSE06 made self-consistent with it.", "Coordinates of k are in the reciprocal axes of the conventional cell."], "values": {"band_gap_eV": 4.94, "gap_type": "indirect", "valence_top_at": "near k = (0.59, 0, −0.23)", "conduction_bottom_at": "near k = (0.01, 0, −0.11)", "least_direct_gap_eV": 4.99, "least_direct_gap_at": "near k = (0.01, 0, −0.11)", "band_gap_with_spin_orbit_eV": 4.79, "gap_type_with_spin_orbit": "indirect, but nearly direct", "least_direct_gap_with_spin_orbit_eV": 4.81}, "structure": {"cell": {"a": 9.264, "b": 4.097, "c": 9.392, "beta": 95.88}, "sites": [["Ca", "4i", 0.3102, 0, 0.1622], ["C", "2a", 0, 0, 0], ["N", "4i", 0.1226, 0, 0.9613], ["I", "4i", 0.373, 0, 0.675]], "relaxed_in": "r²SCAN+rVV10", "starting_structure": "a calculated one, made by putting other elements into a structure from the Materials Project or the Crystallography Open Database and relaxing it with the learned potential PET-OMat"}, "ground_state": {"method": "r²SCAN+rVV10", "program": "dft", "energy_above_hull_meV_per_atom": 12, "band_gap_eV": 4.29, "band_gap_with_spin_orbit_eV": 4.16, "magnetic_order": "none"}, "notes_on_the_results": {"on_the_method": {"known_error": "In our tests on ten ionic halides to which it gave 4 to 6 eV, HSE06 was 1.1 to 2.6 eV narrower than the measured band gap."}}, "run_times": {"this_property": ["HSE06 single point with band energies, 2 runs (7 atoms): 6 s (30 k-points, bands at 8 k-points) and 12 s (24 k-points, bands at 3 k-points) on 16 vCPUs.", "HSE06+SOC single point with band energies (7 atoms, 24 k-points, bands at 3 k-points): 52 s on 16 vCPUs (Intel Xeon).", "Together these used 19 vCPU-minutes."]}}